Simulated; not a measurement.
{"material": "amorphous SiO₂/largely crystalline HfO₂ with an oxide layer of 50% Be and 50% Tm", "family": "dipole layers between amorphous silica and largely crystalline hafnia", "design": {"dopant": "Be", "codopant": "Tm", "share": 50}, "added_cations_1e14_per_cm2": {"Be": 3.63, "Tm": 3.63}, "method": "Learned potentials made this structure. NEP89 quenched the two films, and PET-MAD relaxed them, and then, with every mass set to 25 u, melted the middle of the stack at 5000 K, held it at 3200 K for 4.5 ps, cooled it to 1400 K in 9 ps and then to 100 K, and relaxed it. r²SCAN in our DFT code at 500 eV (PAW, Γ point, dipole correction) then relaxed it for up to 12 steps, towards 0.12 eV/Å. Atoms tagged 0 stayed where the potentials put them, and those tagged 2 moved as one body. The undoped stacks' and crystalline oxides' values were calculated beforehand in our DFT code, with the same PAW files. A threshold shift is the vacuum step of a blank, which is the same stack with a layer of HfO₂, less this stack's. The learned potential is poor for open 4f shells, so it melted Lu in place of Tm, and only the DFT relaxation tells the two apart. There Tm is trivalent, with its 4f electrons held in the core, so their levels are left out of the gap.", "check_against_measurements": "This method missed its check: for six elements, differences between mean shifts were 0.32 V off, where 0.25 was allowed and predicting no change gives 0.44. That supports a large change's direction, and not its size. The other quantities are unchecked. No measured shift was compared for Be. No measured shift was compared for Tm.", "limits": "There is no silicon channel, gate metal or fixed charge, and the layer was put at the interface by hand. The potentials have no explicit long-range electrostatics. PET-MAD's energies favour large dipoles more than r²SCAN's do, so it probably exaggerates differences between layers. The slab's free faces can set its gap. The melt's height is fixed by an assumed volume for each oxide, which the added thickness mostly repeats.", "note": "This is one small glass. Its step scatters from glass to glass by 0.6 to 1.2 V, depending on the layer, so only the mean of many is a prediction. A state's shares are as our DFT code divides it among the atoms, and another division would give other shares.", "caution": "Some of these results are doubtful; see the notes after them.", "zero_of_the_shifts": "The blank only adds HfO₂ to HfO₂, which should shift nothing, yet its vacuum step lies 0.26 ± 0.05 V from that of the stack with no layer, for an unknown cause. So the zero of these shifts is unsure by about that much, and those from the blank were mostly more negative than the measured ones. This layer's mean shift is negative from the blank and positive from the stack with no layer, so the calculation doesn't show which way it moves a threshold.", "threshold_shift_of_all_cells_V": {"mean": -0.06, "standard_error": 0.083, "cells": 127, "mean_from_the_stack_with_no_layer": 0.203}, "r2SCAN": {"vacuum_step_hafnia_less_silica_eV": -0.882, "slab_gap_eV": 4.554, "highest_filled_state_shares": {"O": 0.95, "Si": 0.0, "Hf": 0.05, "Be": 0.0, "Tm": 0.0}, "lowest_empty_state_shares": {"O": 0.4, "Si": 0.0, "Hf": 0.59, "Be": 0.0, "Tm": 0.0}, "threshold_shift_V": -0.394, "largest_force_left_eV_per_angstrom": 0.106, "dopants": {"Be": {"effective_coordination_number": 2.95, "oxygen_bond_angstrom": 1.538, "share_of_its_oxygens_on_Si": 0.5, "share_of_its_oxygens_on_Hf": 0.67}, "Tm": {"effective_coordination_number": 5.42, "oxygen_bond_angstrom": 2.248, "share_of_its_oxygens_on_Si": 0.33, "share_of_its_oxygens_on_Hf": 0.75}}, "Si_O_Si_bridges": 41, "oxygens_on_one_Si": 14, "O_O_bonds": 0}, "structure_from_the_learned_potentials": {"cell_angstrom": [10.5, 10.5, 28.0], "elements": "O O O O O O Si O Si Si Si O O O O O Si Si Si O O O O O O Si Si Si O O O Si O O O O Si O O O O Si O O O O Si Si O O Si Si O O Si O O O O O Si Si Si Si O O O Si O O O Si O O Hf O O Hf Hf Hf O O O Hf O O O O Hf O O O Hf O O Hf O O O O Hf O Hf O O Hf O O O O O O Hf Hf Hf O Hf Hf O O O Hf Hf O Hf O O O Hf O Hf O O O O O O O O Hf Hf O O Hf O O O Be O O O Be O O Tm Be Be Tm O Tm O Tm", "tags": "010001100100101110101101100111011110100001101111011100001100000110101010222211121121122122122121222111221222211122111111122211121211212121222211111111111111111111", "positions_angstrom": [[2.609, 7.785, 8.074], [5.36, 4.976, 12.252], [5.663, 5.964, 8.291], [4.306, 8.141, 6.125], [8.296, 1.01, 5.962], [6.661, 7.119, 12.111], [10.366, 8.741, 11.225], [8.242, 5.737, 7.286], [5.286, 4.387, 8.224], [7.524, 10.22, 14.366], [10.488, 8.053, 6.239], [6.395, 3.799, 7.215], [2.403, 0.929, 11.286], [2.153, 3.563, 5.505], [5.534, 3.87, 9.75], [0.934, 7.939, 10.274], [10.292, 5.012, 11.611], [8.825, 5.439, 5.799], [1.299, 8.408, 8.775], [3.838, 4.085, 7.562], [4.147, 1.392, 9.307], [10.146, 3.603, 12.43], [0.274, 1.742, 5.795], [6.441, 2.528, 11.907], [4.135, 7.404, 12.892], [6.728, 1.001, 6.292], [0.624, 3.317, 6.04], [5.453, 6.459, 13.013], [7.672, 6.88, 9.595], [9.988, 10.17, 10.54], [6.477, 1.127, 7.92], [5.423, 0.474, 8.967], [3.62, 7.907, 15.553], [6.195, 0.279, 10.409], [2.36, 3.206, 9.596], [6.797, 8.0, 7.31], [0.812, 3.443, 9.196], [1.538, 8.068, 5.722], [9.853, 0.628, 7.99], [2.889, 5.972, 6.05], [6.051, 10.086, 5.868], [1.792, 4.185, 15.214], [1.446, 10.045, 8.842], [4.785, 4.361, 5.146], [4.76, 0.312, 12.652], [0.195, 4.659, 10.056], [3.146, 2.055, 10.409], [0.181, 0.484, 9.336], [9.567, 6.902, 5.501], [0.215, 2.038, 9.771], [6.104, 0.84, 11.925], [7.941, 6.85, 11.184], [9.976, 4.324, 5.47], [4.895, 9.647, 8.19], [7.15, 6.618, 8.103], [6.222, 2.207, 5.308], [10.237, 1.374, 13.305], [0.796, 5.989, 12.354], [7.487, 4.775, 5.036], [0.604, 3.731, 7.594], [3.409, 4.463, 6.028], [5.507, 8.925, 6.872], [6.265, 3.812, 5.594], [5.327, 3.679, 11.347], [2.608, 5.544, 14.784], [0.049, 7.833, 7.891], [7.408, 0.506, 12.875], [2.859, 7.511, 6.49], [8.699, 5.462, 11.58], [9.984, 9.557, 5.89], [3.92, 0.532, 15.628], [9.77, 0.587, 6.383], [8.896, 3.534, 20.95], [1.903, 8.785, 20.956], [7.146, 10.199, 21.435], [3.646, 1.139, 22.964], [2.214, 1.712, 18.392], [0.57, 10.314, 14.17], [1.81, 3.642, 18.676], [5.398, 2.286, 22.538], [0.478, 0.78, 15.821], [3.624, 4.436, 19.248], [3.652, 8.83, 22.915], [8.781, 8.854, 18.836], [5.49, 9.845, 17.281], [1.899, 6.063, 21.147], [7.149, 6.39, 22.959], [10.208, 7.612, 18.218], [7.148, 4.949, 21.434], [1.899, 3.535, 20.952], [1.823, 6.465, 17.387], [5.401, 3.532, 20.951], [3.648, 10.198, 21.438], [5.306, 5.027, 17.128], [8.898, 8.783, 20.953], [3.625, 6.186, 16.569], [0.15, 6.39, 22.961], [5.397, 0.812, 21.149], [7.148, 1.14, 22.96], [7.387, 0.932, 15.438], [10.467, 6.583, 16.562], [6.344, 9.167, 14.479], [8.897, 2.287, 22.535], [3.65, 3.581, 22.909], [4.049, 7.338, 18.273], [1.9, 7.534, 22.539], [1.899, 0.813, 21.148], [0.148, 1.141, 22.962], [3.65, 6.388, 22.96], [10.364, 2.594, 18.163], [0.11, 9.927, 19.373], [2.44, 3.948, 16.71], [0.148, 10.2, 21.438], [3.649, 4.949, 21.433], [8.924, 3.882, 18.813], [1.744, 3.026, 14.131], [3.65, 0.481, 17.582], [6.999, 0.791, 17.462], [7.13, 4.821, 19.35], [0.574, 8.854, 12.637], [7.209, 7.655, 18.155], [5.399, 7.535, 22.535], [1.898, 2.286, 22.537], [0.148, 8.831, 22.913], [5.501, 3.753, 18.7], [0.509, 7.999, 15.088], [8.158, 3.898, 14.865], [8.898, 0.81, 21.147], [5.494, 8.569, 18.832], [5.397, 8.784, 20.95], [4.354, 9.465, 14.603], [7.076, 10.089, 19.324], [5.399, 6.061, 21.145], [8.877, 10.389, 17.514], [7.146, 8.832, 22.91], [5.112, 1.898, 18.018], [7.148, 3.583, 22.911], [3.774, 9.828, 19.32], [0.145, 3.582, 22.908], [0.148, 4.95, 21.434], [8.899, 7.535, 22.538], [8.899, 6.062, 21.147], [0.231, 4.812, 19.329], [0.411, 0.67, 17.754], [8.937, 5.04, 17.112], [8.734, 7.103, 15.517], [8.95, 8.052, 11.483], [9.465, 8.145, 14.754], [1.951, 9.796, 17.407], [0.251, 4.719, 15.506], [7.5, 2.593, 18.155], [0.622, 2.655, 13.196], [3.958, 2.884, 11.551], [9.02, 9.559, 14.353], [2.042, 7.262, 13.468], [3.182, 0.272, 12.415], [9.282, 4.265, 15.75], [8.388, 2.645, 13.271], [5.82, 6.196, 14.562], [1.971, 8.252, 18.785], [2.578, 9.919, 13.582], [7.078, 5.98, 16.204]]}, "structure_after_r2SCAN": {"cell_angstrom": [10.5, 10.5, 28.0], "elements": "O O O O O O Si O Si Si Si O O O O O Si Si Si O O O O O O Si Si Si O O O Si O O O O Si O O O O Si O O O O Si Si O O Si Si O O Si O O O O O Si Si Si Si O O O Si O O O Si O O Hf O O Hf Hf Hf O O O Hf O O O O Hf O O O Hf O O Hf O O O O Hf O Hf O O Hf O O O O O O Hf Hf Hf O Hf Hf O O O Hf Hf O Hf O O O Hf O Hf O O O O O O O O Hf Hf O O Hf O O O Be O O O Be O O Tm Be Be Tm O Tm O Tm", "tags": "010001100100101110101101100111011110100001101111011100001100000110101010222211121121122122122121222111221222211122111111122211121211212121222211111111111111111111", "positions_angstrom": [[2.609, 7.785, 8.074], [5.452, 4.905, 12.27], [5.663, 5.964, 8.291], [4.306, 8.141, 6.125], [8.296, 1.01, 5.962], [6.813, 7.01, 12.185], [10.42, 8.695, 11.19], [8.242, 5.737, 7.286], [5.286, 4.387, 8.224], [7.72, 10.091, 14.201], [10.488, 8.053, 6.239], [6.395, 3.799, 7.215], [2.443, 0.914, 11.3], [2.153, 3.563, 5.505], [5.569, 3.857, 9.739], [0.977, 7.898, 10.236], [10.374, 4.954, 11.603], [8.825, 5.439, 5.799], [1.306, 8.413, 8.756], [3.838, 4.085, 7.562], [4.214, 1.365, 9.361], [10.234, 3.528, 12.391], [0.274, 1.742, 5.795], [6.496, 2.458, 11.856], [4.309, 7.388, 12.805], [6.728, 1.001, 6.292], [0.624, 3.317, 6.04], [5.559, 6.384, 13.016], [7.67, 6.844, 9.602], [10.031, 10.135, 10.528], [6.477, 1.127, 7.92], [5.463, 0.445, 8.969], [3.728, 7.793, 15.366], [6.321, 0.203, 10.338], [2.396, 3.142, 9.558], [6.797, 8.0, 7.31], [0.849, 3.416, 9.184], [1.538, 8.068, 5.722], [9.853, 0.628, 7.99], [2.889, 5.972, 6.05], [6.051, 10.086, 5.868], [2.06, 4.012, 14.99], [1.458, 10.046, 8.813], [4.785, 4.361, 5.146], [4.874, 0.254, 12.544], [0.281, 4.645, 10.042], [3.186, 2.037, 10.424], [0.193, 0.474, 9.328], [9.567, 6.902, 5.501], [0.232, 2.024, 9.768], [6.224, 0.773, 11.843], [8.027, 6.784, 11.173], [9.976, 4.324, 5.47], [4.895, 9.647, 8.19], [7.15, 6.618, 8.103], [6.222, 2.207, 5.308], [10.329, 1.292, 13.255], [0.869, 5.937, 12.34], [7.487, 4.775, 5.036], [0.604, 3.731, 7.594], [3.409, 4.463, 6.028], [5.507, 8.925, 6.872], [6.265, 3.812, 5.594], [5.384, 3.63, 11.335], [2.844, 5.383, 14.537], [0.049, 7.833, 7.891], [7.556, 0.41, 12.732], [2.859, 7.511, 6.49], [8.789, 5.4, 11.536], [9.984, 9.557, 5.89], [4.194, 0.389, 15.473], [9.77, 0.587, 6.383], [9.245, 3.276, 20.757], [2.252, 8.527, 20.764], [7.496, 9.941, 21.242], [3.996, 0.881, 22.771], [2.57, 1.538, 18.211], [0.731, 10.232, 14.067], [2.158, 3.472, 18.456], [5.747, 2.028, 22.345], [0.776, 0.686, 15.708], [3.967, 4.216, 19.067], [4.001, 8.572, 22.722], [9.13, 8.645, 18.639], [5.827, 9.65, 17.083], [2.249, 5.805, 20.954], [7.498, 6.132, 22.766], [10.561, 7.404, 18.046], [7.497, 4.691, 21.241], [2.248, 3.277, 20.76], [2.166, 6.243, 17.142], [5.751, 3.274, 20.758], [3.997, 9.94, 21.246], [5.62, 4.774, 16.946], [9.247, 8.525, 20.76], [3.993, 5.998, 16.265], [0.499, 6.131, 22.769], [5.746, 0.554, 20.957], [7.498, 0.882, 22.767], [7.66, 0.835, 15.25], [10.798, 6.415, 16.382], [6.53, 9.056, 14.307], [9.247, 2.029, 22.342], [3.999, 3.323, 22.716], [4.431, 7.127, 17.972], [2.25, 7.276, 22.346], [2.248, 0.555, 20.956], [0.497, 0.883, 22.769], [4.0, 6.13, 22.767], [10.716, 2.404, 18.025], [0.446, 9.696, 19.188], [2.757, 3.749, 16.459], [0.498, 9.942, 21.245], [3.998, 4.691, 21.241], [9.276, 3.687, 18.646], [1.96, 2.858, 13.898], [3.992, 0.293, 17.42], [7.339, 0.6, 17.303], [7.466, 4.6, 19.163], [0.683, 8.768, 12.567], [7.554, 7.441, 17.939], [5.748, 7.277, 22.342], [2.248, 2.028, 22.344], [0.497, 8.573, 22.72], [5.841, 3.538, 18.512], [0.742, 7.935, 14.995], [8.328, 3.871, 14.838], [9.248, 0.552, 20.954], [5.835, 8.353, 18.618], [5.746, 8.525, 20.758], [4.53, 9.312, 14.43], [7.419, 9.862, 19.13], [5.748, 5.803, 20.952], [9.214, 10.184, 17.326], [7.495, 8.574, 22.717], [5.484, 1.67, 17.862], [7.498, 3.325, 22.719], [4.115, 9.572, 19.124], [0.495, 3.324, 22.716], [0.498, 4.692, 21.242], [9.248, 7.277, 22.346], [9.249, 5.804, 20.955], [0.585, 4.62, 19.147], [0.767, 0.491, 17.623], [9.289, 4.904, 16.996], [9.015, 6.89, 15.314], [9.008, 8.012, 11.442], [9.699, 8.011, 14.636], [2.282, 9.623, 17.241], [0.52, 4.532, 15.318], [7.867, 2.402, 17.943], [0.737, 2.548, 13.069], [3.988, 2.895, 11.544], [9.202, 9.418, 14.236], [2.196, 7.22, 13.38], [3.295, 0.232, 12.367], [9.561, 4.162, 15.627], [8.492, 2.526, 13.283], [5.811, 6.111, 14.608], [2.33, 8.026, 18.566], [2.719, 9.806, 13.469], [7.393, 5.762, 16.081]]}, "notes_on_the_results": {"known_limit": "Where our DFT code holds a lanthanide's 4f shell in the core, it uses pslibrary's PAW files with an added f projector. That projector was set by agreement with VASP, so a repeat in VASP isn't wholly independent. "}, "run_times": ["melt and quench of 2 cells with the learned potential PET-MAD, 64 runs (162 atoms): 2,083 to 5,245 s each on 4 vCPUs (AMD EPYC, Intel Xeon).", "r²SCAN relaxation in our DFT code, 128 runs (162 atoms): 116 to 1,040 s each on 16 vCPUs (AMD EPYC, Intel Xeon).", "HSE06 single point in our DFT code, 4 runs (162 atoms): 441 to 1,067 s each on 16 vCPUs (AMD EPYC, Intel Xeon)."]}